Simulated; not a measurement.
{"material": "amorphous Zr₅₀Ta₁₉Ti₁₇Al₁₄ oxide", "nominal_atomic_percent": {"Al": 4.63, "O": 66.94, "Ta": 6.28, "Ti": 5.62, "Zr": 16.53}, "how_its_cells_were_made": "The learned potential PET-MAD-S 1.6 cooled 6 melts of about 99 atoms (starting temperature 3200 to 4300 K) at 71 to 96 K/ps, with its pressure corrected to DFT's, to 45% of their starting temperature, and then to 300 K in a few ps. VASP, in r²SCAN+rVV10 without spin, then relaxed each glass's atoms and volume at 0 K. Springs kept the hot anions from pairing. So fast a quench leaves more disorder than a real glass has, and the composition may really crystallise or unmix.", "cell": "Number 2 of 6. One cell's values scatter about the glass's.", "atoms_in_the_cell": {"Al": 5, "O": 69, "Ta": 7, "Ti": 5, "Zr": 17}, "structure": {"method": "A learned potential's quench, last relaxed in r²SCAN+rVV10 by our DFT code.", "cubic_cell_side_angstrom": 10.84, "positions_angstrom": {"Al": [[1.09, 7.32, 9.83], [2.58, 5.05, 8.98], [7.16, 3.26, 2.86], [3.32, 2.57, 10.53], [1.14, 2.04, 8.6]], "O": [[6.18, 9.05, 8.55], [8.0, 8.46, 4.01], [3.6, 6.06, 2.22], [0.68, 9.66, 1.37], [10.2, 7.54, 5.56], [3.55, 10.06, 1.69], [9.31, 7.55, 1.64], [6.16, 3.95, 8.17], [3.99, 1.1, 3.65], [10.61, 3.99, 4.71], [2.43, 10.12, 5.44], [6.2, 0.11, 5.16], [0.85, 5.59, 9.16], [4.01, 5.1, 7.9], [7.43, 0.43, 9.21], [7.7, 9.14, 0.05], [5.71, 0.35, 0.24], [1.53, 0.33, 7.96], [2.51, 3.77, 3.0], [10.18, 7.56, 9.25], [2.04, 1.42, 10.12], [9.31, 5.1, 10.54], [0.36, 2.25, 6.9], [8.42, 3.92, 1.84], [2.88, 6.88, 9.49], [8.09, 6.72, 8.3], [0.19, 4.11, 1.34], [7.9, 2.55, 10.47], [9.83, 10.04, 8.73], [6.52, 7.15, 2.35], [2.9, 4.29, 10.69], [8.13, 9.41, 6.7], [4.57, 7.93, 0.57], [1.36, 1.16, 1.69], [6.03, 4.52, 3.36], [10.78, 10.22, 6.21], [0.97, 1.28, 4.08], [1.56, 8.19, 7.17], [5.77, 6.59, 9.43], [10.67, 9.2, 3.61], [0.56, 6.23, 3.01], [5.87, 1.6, 7.38], [5.98, 9.67, 2.44], [4.83, 6.72, 4.34], [10.64, 2.6, 9.62], [2.42, 8.2, 3.31], [1.37, 9.1, 9.76], [6.63, 1.67, 2.2], [8.8, 3.98, 8.16], [7.91, 2.71, 4.38], [7.42, 4.91, 5.93], [8.87, 5.77, 3.82], [3.84, 9.84, 9.71], [9.13, 0.24, 4.42], [9.61, 1.51, 1.21], [4.57, 9.12, 4.81], [8.48, 1.86, 6.71], [4.44, 7.66, 7.22], [8.61, 10.33, 2.03], [2.37, 3.31, 8.36], [2.39, 6.03, 5.23], [1.17, 7.0, 0.77], [4.5, 10.35, 7.11], [6.67, 7.22, 6.08], [4.55, 2.09, 9.41], [3.04, 1.63, 6.14], [10.31, 5.36, 6.87], [3.77, 1.93, 1.31], [4.55, 3.85, 5.59]], "Ta": [[9.41, 9.14, 5.22], [1.21, 0.88, 5.96], [9.67, 3.18, 0.22], [7.76, 8.56, 1.96], [4.49, 7.92, 9.57], [9.68, 5.69, 8.69], [5.04, 0.46, 2.03]], "Ti": [[2.45, 1.94, 2.86], [0.87, 8.13, 2.45], [7.74, 1.1, 5.2], [0.64, 9.58, 8.05], [4.08, 0.14, 5.43]], "Zr": [[2.22, 10.47, 0.17], [8.33, 8.79, 8.92], [6.05, 9.09, 6.37], [10.52, 0.23, 2.61], [6.01, 5.87, 7.58], [4.46, 8.01, 2.6], [2.02, 5.23, 1.42], [7.01, 6.24, 4.35], [4.29, 3.1, 7.43], [3.02, 7.97, 5.8], [9.09, 3.79, 6.02], [7.45, 2.45, 8.42], [5.34, 0.22, 8.92], [0.39, 5.8, 5.07], [7.76, 0.6, 0.45], [4.05, 4.91, 4.05], [9.61, 5.58, 2.01]]}}, "density": {"method": "The volume that VASP's r²SCAN+rVV10 gave after the learned potential's quench.", "known_error": "It was 4% from the measured density (root mean square) in 45 oxide glasses and dense films.", "g_per_cm3": 5.6}, "thermal_conductivity": {"method": "Calculated by the harmonic theory of Allen and Feldman, in r²SCAN+rVV10 without spin, by our plane-wave PAW DFT code. That relaxed the cell's atoms again at its volume, to 0.003 eV/Å, and found its force constants by perturbation theory, at 500 eV and Γ. They were interpolated to 4×4×4 wavevectors, with the long-ranged forces of the Born charges. A mode's diffusivity sums its couplings to the others by the heat flux, and we gave that sum's delta function a Gaussian's standard deviation of 1.2 meV, which is four spacings of the lower half of the modes. The modes have Bose–Einstein statistics, and the structure is frozen at every temperature. Anharmonicity, the long free paths of sound waves, any electrons' heat and a film's interfaces are left out.", "known_error": "It usually reads low, and it failed its check on films. For about 55 bulk oxide glasses at room temperature, it gave a median 0.8 of the measured value, and 0.65 to 1.1 for eight in ten. About a quarter of those were measured as diffusivities, which we multiplied by our own heat capacities. For 19 oxide and nitride films the median was 0.8 too, but that range was 0.5 to 1.6, and it predicted the changes between one laboratory's films no better than assuming none. In–Zn and In–Ga–Zn oxides read 0.45 to 0.75, and no oxide of Hf or Zr could be checked. Other temperatures are nearly unchecked, and the cold values can be much lower still, as Si₃N₄'s was at 100 K.", "at_300_k_w_per_m_k": 0.945, "along_x_y_and_z_at_300_k_w_per_m_k": [0.952, 0.964, 0.92], "by_temperature_w_per_m_k": {"100 K": 0.418, "150 K": 0.612, "200 K": 0.759, "250 K": 0.867, "300 K": 0.945, "400 K": 1.05, "500 K": 1.1, "600 K": 1.14}}, "dielectric_response": {"method": "Perturbation theory in r²SCAN+rVV10 by our DFT code, on a shifted 2×2×2 mesh, with the ions' part from the harmonic modes at Γ. One soft mode can dominate that part in a cell.", "known_error": "These weren't themselves checked against measurements. In 356 oxide cells both constants were a median 2% above those of a method in VASP, whose static constant erred by about 25% against measured oxides. That one was 1.6 to 1.8 times too high for five of nine films with much La or Zr, and only 0.4 to 0.6 of the four highest measured constants, those of Nb₂O₅, SrTa₂O₆, LaLuO₃ and a bismuth borate.", "electronic_dielectric_constant": 4.48, "static_dielectric_constant": 20.8, "mean_born_charges_e": {"Al": 3.23, "O": -2.49, "Ta": 6.23, "Ti": 4.72, "Zr": 5.2}}, "run_times": ["r²SCAN+rVV10 relaxation, perturbation theory with a field and Allen–Feldman sums in our DFT code (103 atoms): 572 s on 16 vCPUs (AMD EPYC)."]}